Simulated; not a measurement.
{"material": "amorphous SiZnO₃ on InGaAs₂", "family": "amorphous insulators on silicon, germanium and other cubic channels", "design": {"channel": "InGaAs2", "host": "Si", "guest": "Zn", "share": 0.5, "nitrogen": 0}, "what": "one cell of amorphous SiZnO₃", "formula": "Zn25O75Si25", "method": "Quenched from the melt with the learned potential PET-MAD, which also gave the vibrations, and relaxed with its cell in r²SCAN (our DFT code). The gap with vibrations is from one snapshot, so its difference from the gap at rest is noisy. A gap is at Γ. It passes over one filled level for every 20 anions, and up to as many empty ones that are spread over fewer than ten atoms. The optical permittivity is from r²SCAN in VASP.", "check_against_measurements": {"summary": "This method failed its check, against internal photoemission from one group on 12 channels and photoemission from seven groups on silicon. Between channels, a change in the insulator's conduction edge over the channel's valence edge was 0.68 eV off (root mean square), where 0.5 was allowed and predicting no change gives 0.70. A change of insulator was 0.69 eV off for electrons, against 0.64, and 0.87 for holes, against 0.92. Without silica, both were about twice as far off as predicting no change. Against internal photoemission, the conduction edges of insulators other than silica lay 0.5 eV too low on silicon, on average, and 0.5 eV too high on germanium. Barriers for holes were 0.7 eV too high on average, and Al₂O₃'s and HfO₂'s on silicon 0.9 to 2.3 eV too high. Nine of the alloy channels weren't compared, SiGe among them. The channel's gap, which the barrier for electrons subtracts, is unchecked, as are the density, the permittivity and the bonds.", "properties": {}}, "caveats": ["By our own rule, a cell is partly crystallised if its cations' strongest Bragg peak is over half a perfect crystal's. Glassy ones have 0.15 to 0.4 of it, and some lie between.", "The hybrid's gaps of these glasses can miss those of real films by about 2 eV either way. Silica's is 9.9 eV against a measured 8.9 (Afanas'ev and Stesmans, 2000)."], "quench_ps": 14.7, "partly_crystallised": false, "density_g_cm3": 3.259, "optical_permittivity_zz": 2.543, "gap_ev": {"r2scan": 3.345, "hse06": 4.637, "dielectric_dependent_pbe0": 6.841, "dielectric_dependent_pbe0_with_vibrations": 6.542}, "cations": {"Si": {"anions_around": 4.0, "median_bond_angstrom": 1.626}, "Zn": {"anions_around": 3.84, "median_bond_angstrom": 1.973}}, "largest_force_left_ev_angstrom": 0.043, "structure_from_learned_potential": {"lattice_angstrom": [[12.244, 0.0, 0.0], [0.0, 12.244, 0.0], [0.0, 0.0, 12.244]], "sites_fractional": [["Zn", 0.0173, 0.3621, 0.0283], ["O", 0.1484, 0.501, 0.7628], ["O", 0.1374, 0.054, 0.1603], ["O", 0.9246, 0.992, 0.1318], ["O", 0.5428, 0.8994, 0.1948], ["O", 0.5327, 0.4342, 0.6517], ["O", 0.7635, 0.1172, 0.4695], ["Zn", 0.6017, 0.7757, 0.4999], ["O", 0.3892, 0.9059, 0.3524], ["O", 0.3598, 0.3003, 0.4632], ["O", 0.271, 0.7573, 0.5956], ["O", 0.1972, 0.0063, 0.4019], ["O", 0.7569, 0.8607, 0.4719], ["O", 0.1216, 0.8919, 0.8419], ["Si", 0.8598, 0.0123, 0.7797], ["O", 0.9218, 0.8964, 0.7573], ["Zn", 0.161, 0.0918, 0.6783], ["Si", 0.0353, 0.1662, 0.8674], ["Zn", 0.2722, 0.2525, 0.9004], ["Zn", 0.0784, 0.9376, 0.477], ["O", 0.6632, 0.4491, 0.8729], ["Zn", 0.7042, 0.9905, 0.5525], ["Zn", 0.4147, 0.5778, 0.8879], ["Si", 0.6714, 0.9821, 0.9354], ["Zn", 0.9284, 0.8345, 0.1504], ["Zn", 0.6179, 0.7266, 0.9381], ["Si", 0.0469, 0.0127, 0.0807], ["O", 0.0908, 0.7004, 0.9396], ["O", 0.3926, 0.1661, 0.8929], ["Si", 0.4464, 0.4101, 0.1891], ["Si", 0.885, 0.2794, 0.2358], ["Si", 0.6705, 0.907, 0.1735], ["O", 0.484, 0.6991, 0.6219], ["O", 0.7721, 0.3305, 0.6417], ["Zn", 0.6061, 0.6054, 0.3302], ["Zn", 0.5452, 0.3591, 0.9284], ["Si", 0.3477, 0.2476, 0.3416], ["O", 0.9246, 0.985, 0.4106], ["O", 0.27, 0.8179, 0.9817], ["O", 0.7782, 0.0473, 0.683], ["Zn", 0.1633, 0.118, 0.2906], ["O", 0.9535, 0.5638, 0.3314], ["Si", 0.4578, 0.9704, 0.6343], ["O", 0.334, 0.5071, 0.6524], ["Zn", 0.8197, 0.1868, 0.6184], ["O", 0.121, 0.4958, 0.1267], ["Si", 0.7743, 0.6716, 0.1069], ["O", 0.9989, 0.3104, 0.1735], ["O", 0.4849, 0.0749, 0.7105], ["O", 0.4024, 0.8761, 0.7089], ["Zn", 0.5777, 0.5492, 0.0993], ["Si", 0.2344, 0.4644, 0.0609], ["O", 0.9856, 0.355, 0.6577], ["Si", 0.9263, 0.4523, 0.3921], ["Si", 0.1449, 0.8216, 0.9547], ["O", 0.201, 0.1837, 0.562], ["O", 0.8745, 0.4712, 0.513], ["O", 0.3583, 0.2974, 0.6777], ["O", 0.0687, 0.8821, 0.0491], ["Zn", 0.9862, 0.6966, 0.3833], ["O", 0.3852, 0.7462, 0.2058], ["O", 0.7956, 0.2386, 0.1498], ["Si", 0.8885, 0.116, 0.4284], ["Zn", 0.5573, 0.5649, 0.5776], ["O", 0.2796, 0.5672, 0.9889], ["O", 0.9197, 0.1736, 0.3142], ["O", 0.4998, 0.6487, 0.9986], ["O", 0.2214, 0.2633, 0.2993], ["Si", 0.8267, 0.8958, 0.3682], ["Si", 0.5013, 0.142, 0.8256], ["O", 0.1918, 0.3842, 0.5738], ["O", 0.733, 0.7999, 0.1269], ["O", 0.3676, 0.1169, 0.3504], ["O", 0.9066, 0.683, 0.1176], ["O", 0.6389, 0.8652, 0.8946], ["Zn", 0.8022, 0.5109, 0.8925], ["O", 0.0868, 0.7756, 0.4722], ["O", 0.3667, 0.009, 0.5424], ["Si", 0.2014, 0.4977, 0.6418], ["O", 0.5655, 0.2559, 0.8054], ["Zn", 0.8101, 0.0946, 0.1191], ["O", 0.7463, 0.9525, 0.2742], ["O", 0.9929, 0.2862, 0.8928], ["Zn", 0.0069, 0.4301, 0.8064], ["O", 0.9543, 0.1067, 0.7793], ["O", 0.7023, 0.597, 0.1877], ["O", 0.4387, 0.3003, 0.2634], ["Zn", 0.0569, 0.2899, 0.5308], ["O", 0.8633, 0.5047, 0.7374], ["Zn", 0.1158, 0.3844, 0.2577], ["O", 0.0721, 0.7517, 0.6854], ["O", 0.3192, 0.4368, 0.159], ["Si", 0.8721, 0.4212, 0.6364], ["O", 0.3375, 0.6812, 0.7895], ["O", 0.6876, 0.9968, 0.0729], ["Si", 0.461, 0.8233, 0.2752], ["O", 0.5649, 0.9245, 0.5707], ["O", 0.0403, 0.3814, 0.4002], ["O", 0.0942, 0.9585, 0.6374], ["O", 0.6512, 0.6222, 0.4778], ["O", 0.7443, 0.6407, 0.9814], ["O", 0.5469, 0.7582, 0.3501], ["O", 0.516, 0.3979, 0.0759], ["O", 0.9024, 0.8067, 0.308], ["Si", 0.1463, 0.7205, 0.5785], ["Si", 0.3768, 0.748, 0.6803], ["O", 0.0351, 0.0909, 0.9758], ["Zn", 0.0173, 0.5989, 0.0415], ["Si", 0.2834, 0.285, 0.5691], ["O", 0.5054, 0.5112, 0.2484], ["Si", 0.4155, 0.4153, 0.7083], ["O", 0.9608, 0.1625, 0.5284], ["O", 0.1455, 0.5891, 0.5644], ["O", 0.8444, 0.3775, 0.3158], ["Zn", 0.3592, 0.724, 0.0605], ["O", 0.1569, 0.1692, 0.8128], ["O", 0.7961, 0.0142, 0.8962], ["Zn", 0.1984, 0.6223, 0.8541], ["Zn", 0.657, 0.37, 0.7386], ["Si", 0.3317, 0.0051, 0.4145], ["O", 0.9515, 0.4888, 0.9513], ["O", 0.4162, 0.4297, 0.8394], ["Si", 0.0508, 0.874, 0.7324], ["O", 0.201, 0.3583, 0.9875], ["O", 0.5836, 0.0716, 0.9036]]}, "structure_after_r2scan": {"lattice_angstrom": [[11.942, 0.119, 0.079], [0.119, 12.497, 0.034], [0.079, 0.034, 12.076]], "sites_fractional": [["Zn", 0.0187, 0.3614, 0.0249], ["O", 0.1477, 0.5045, 0.7585], ["O", 0.1385, 0.0618, 0.1494], ["O", 0.9232, 0.9919, 0.1343], ["O", 0.5315, 0.8989, 0.197], ["O", 0.54, 0.4364, 0.6537], ["O", 0.7571, 0.1168, 0.4685], ["Zn", 0.6038, 0.7749, 0.5021], ["O", 0.3854, 0.9058, 0.3663], ["O", 0.3686, 0.299, 0.4627], ["O", 0.278, 0.756, 0.592], ["O", 0.191, 0.0161, 0.3991], ["O", 0.7571, 0.8601, 0.4788], ["O", 0.1314, 0.89, 0.8392], ["Si", 0.8566, 0.0142, 0.7795], ["O", 0.9253, 0.9023, 0.7593], ["Zn", 0.1776, 0.086, 0.6681], ["Si", 0.0312, 0.1654, 0.8598], ["Zn", 0.2617, 0.2554, 0.8942], ["Zn", 0.0758, 0.936, 0.4719], ["O", 0.6617, 0.4455, 0.8837], ["Zn", 0.6963, 0.9933, 0.5504], ["Zn", 0.4203, 0.5777, 0.89], ["Si", 0.6687, 0.981, 0.9389], ["Zn", 0.9359, 0.8359, 0.1501], ["Zn", 0.6142, 0.7328, 0.9434], ["Si", 0.0454, 0.0142, 0.0753], ["O", 0.0925, 0.7043, 0.9402], ["O", 0.3893, 0.1743, 0.8996], ["Si", 0.4526, 0.4065, 0.1926], ["Si", 0.8853, 0.2772, 0.2313], ["Si", 0.6632, 0.9045, 0.1774], ["O", 0.4961, 0.7025, 0.6282], ["O", 0.773, 0.3233, 0.6451], ["Zn", 0.6057, 0.605, 0.3291], ["Zn", 0.5417, 0.3498, 0.9307], ["Si", 0.3546, 0.243, 0.3426], ["O", 0.922, 0.9852, 0.4082], ["O", 0.2779, 0.8138, 0.9846], ["O", 0.769, 0.0443, 0.684], ["Zn", 0.1582, 0.1234, 0.2822], ["O", 0.9473, 0.5636, 0.3326], ["Si", 0.4491, 0.9715, 0.6397], ["O", 0.3383, 0.5123, 0.648], ["Zn", 0.8194, 0.1815, 0.6231], ["O", 0.1212, 0.4967, 0.1319], ["Si", 0.7757, 0.6746, 0.1074], ["O", 0.0042, 0.3046, 0.17], ["O", 0.4743, 0.0747, 0.7155], ["O", 0.3989, 0.8751, 0.7145], ["Zn", 0.5907, 0.5381, 0.093], ["Si", 0.2356, 0.4643, 0.0615], ["O", 0.9897, 0.3547, 0.6545], ["Si", 0.9216, 0.4505, 0.3878], ["Si", 0.151, 0.8209, 0.9542], ["O", 0.201, 0.1952, 0.5623], ["O", 0.8648, 0.4629, 0.5098], ["O", 0.3581, 0.3058, 0.68], ["O", 0.072, 0.8852, 0.0478], ["Zn", 0.9872, 0.692, 0.3832], ["O", 0.3706, 0.7509, 0.2174], ["O", 0.7945, 0.237, 0.1453], ["Si", 0.8852, 0.1146, 0.4265], ["Zn", 0.5673, 0.5658, 0.5811], ["O", 0.2803, 0.5666, 0.9909], ["O", 0.9195, 0.1732, 0.3118], ["O", 0.5026, 0.6457, 0.004], ["O", 0.2257, 0.2598, 0.2997], ["Si", 0.8257, 0.8943, 0.3709], ["Si", 0.498, 0.1428, 0.8288], ["O", 0.1955, 0.3936, 0.5646], ["O", 0.7245, 0.7973, 0.1294], ["O", 0.3762, 0.1149, 0.3572], ["O", 0.9102, 0.6886, 0.1171], ["O", 0.6402, 0.8664, 0.8963], ["Zn", 0.8014, 0.5123, 0.8943], ["O", 0.0894, 0.7777, 0.4659], ["O", 0.3481, 0.0117, 0.554], ["Si", 0.2029, 0.5029, 0.6351], ["O", 0.5684, 0.2507, 0.8061], ["Zn", 0.8046, 0.0938, 0.1198], ["O", 0.7393, 0.9479, 0.2787], ["O", 0.9932, 0.285, 0.8891], ["Zn", 0.0083, 0.4286, 0.8037], ["O", 0.9446, 0.1133, 0.7716], ["O", 0.7069, 0.5952, 0.1874], ["O", 0.4471, 0.2946, 0.2619], ["Zn", 0.0569, 0.2856, 0.5256], ["O", 0.8569, 0.4989, 0.7351], ["Zn", 0.1205, 0.3819, 0.2559], ["O", 0.0736, 0.7563, 0.6824], ["O", 0.3221, 0.4303, 0.1584], ["Si", 0.8699, 0.4151, 0.6348], ["O", 0.3398, 0.6803, 0.7906], ["O", 0.6832, 0.9939, 0.0774], ["Si", 0.4532, 0.8239, 0.2825], ["O", 0.5553, 0.9289, 0.5674], ["O", 0.039, 0.3803, 0.3969], ["O", 0.1, 0.9591, 0.6335], ["O", 0.658, 0.6231, 0.4758], ["O", 0.7466, 0.6443, 0.9799], ["O", 0.5465, 0.7577, 0.3509], ["O", 0.5263, 0.3942, 0.0787], ["O", 0.9052, 0.8071, 0.3096], ["Si", 0.1501, 0.7236, 0.5737], ["Si", 0.3812, 0.7491, 0.6828], ["O", 0.0247, 0.0861, 0.9662], ["Zn", 0.0202, 0.5986, 0.0414], ["Si", 0.2855, 0.293, 0.5682], ["O", 0.5069, 0.5069, 0.2519], ["Si", 0.4177, 0.4204, 0.7083], ["O", 0.9597, 0.1598, 0.5258], ["O", 0.1464, 0.5952, 0.5587], ["O", 0.8426, 0.3775, 0.3076], ["Zn", 0.3611, 0.7174, 0.0697], ["O", 0.157, 0.164, 0.8058], ["O", 0.7953, 0.0151, 0.9001], ["Zn", 0.1978, 0.6211, 0.8518], ["Zn", 0.6608, 0.3689, 0.7473], ["Si", 0.3268, 0.0093, 0.4198], ["O", 0.9553, 0.4896, 0.9509], ["O", 0.4167, 0.433, 0.841], ["Si", 0.0566, 0.8769, 0.7305], ["O", 0.1979, 0.3638, 0.985], ["O", 0.5781, 0.0694, 0.9074]]}, "run_times": ["r²SCAN and HSE06 on the channel's crystal in our DFT code (8 atoms): 279 s on 16 vCPUs (AMD EPYC).", "melt, quench and vibrations of the glass with PET-MAD, 6 runs (125 atoms): 3,108 to 3,259 s each on 4 vCPUs (AMD EPYC).", "r²SCAN relaxation of the glass in our DFT code, 6 runs (125 atoms): 172 to 608 s each on 16 vCPUs (AMD EPYC, Intel Xeon).", "levels of the glass in our DFT code, once with HSE06 and twice with dielectric-dependent PBE0, 6 runs (125 atoms): 510 to 662 s each on 16 vCPUs (AMD EPYC, Intel Xeon).", "melt and quench of the insulator on the channel with PET-MAD, 10 runs (270 atoms): 657 to 1,672 s each on 16 vCPUs (AMD EPYC, Intel Xeon).", "r²SCAN relaxation of the stack in our DFT code, 10 runs (270 atoms): 278 to 545 s each on 16 vCPUs (AMD EPYC, Intel Xeon)."]}